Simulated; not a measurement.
{"formula": "C6H2Cl4", "space_group": "P2_1/c", "property": "Bader charges", "method": {"name": "r²SCAN+rVV10, with Bader's analysis of the density", "program": "our DFT code", "known_error": "In our tests on over 100 crystals, our DFT code's and VASP's mean charges of an element differed by 0.01 e in the median, and by about 0.3 e at most, in perchlorates, where our DFT code's match a calculation with all the electrons."}, "notes": ["A Bader charge is not an oxidation state: in a salt it's usually smaller, and in an alloy it also counts how the atoms share the space.", "Our own script averages the atoms' charges, and gives any maximum of the density on a bond between two like atoms of a non-metal or metalloid to those atoms.", "The remaining notes are on the crystal's structure and ground state.", "In a crystal of molecules, the gap in r²SCAN+rVV10 was typically 35 to 45% narrower than by G₀W₀ in our tests."], "values": {"mean_charges_e": {"C": 0.09, "H": 0.13, "Cl": -0.2}, "mean_basin_volumes_Å3": {"C": 9.5, "H": 5.5, "Cl": 28.2}}, "structure": {"cell": {"a": 3.723, "b": 10.341, "c": 9.65, "beta": 102.61}, "sites": [["C", "4e", 0.0088, 0.1285, 0.0432], ["C", "4e", 0.1897, 0.5938, 0.5908], ["C", "4e", 0.1986, 0.0343, 0.1344], ["H", "4e", 0.3375, 0.6667, 0.6613], ["Cl", "4e", 0.0179, 0.2117, 0.5936], ["Cl", "4e", 0.4457, 0.0742, 0.3012]], "relaxed_in": "r²SCAN+rVV10", "starting_structure": "a measured one, of the deuterated compound, from the Crystallography Open Database"}, "ground_state": {"method": "r²SCAN+rVV10", "program": "our DFT code", "energy_above_hull_meV_per_atom": 159, "magnetic_order": "none"}, "notes_on_the_results": {"notes": ["The remaining notes are on the crystal's structure and ground state.", "Its volume ends 6% smaller than in the measured structure from which it began. The calculation leaves out thermal and zero-point expansion."]}, "run_times": {"this_property": ["Our DFT code, r²SCAN+rVV10 single point with Bader charges (24 atoms, 120 k-points): 11 s on 16 vCPUs (AMD EPYC)."]}}